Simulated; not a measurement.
{"material": "amorphous SiO₂/largely crystalline HfO₂ with an oxide layer of 50% Ca and 50% Po", "family": "dipole layers between amorphous silica and largely crystalline hafnia", "design": {"dopant": "Ca", "codopant": "Po", "share": 50}, "added_cations_1e14_per_cm2": {"Ca": 3.63, "Po": 3.63}, "method": "Learned potentials made this structure. NEP89 quenched the two films, and PET-MAD relaxed them, and then, with every mass set to 25 u, melted the middle of the stack at 5000 K, held it at 3200 K for 4.5 ps, cooled it to 1400 K in 9 ps and then to 100 K, and relaxed it. r²SCAN at 500 eV (PAW, Γ point, dipole correction) then relaxed it for up to 12 steps, towards 0.12 eV/Å. Atoms tagged 0 stayed where the potentials put them, and those tagged 2 moved as one body. The undoped stacks' and crystalline oxides' values were calculated beforehand in the DFT code, with the same PAW files. A threshold shift is the vacuum step of a blank, which is the same stack with a layer of HfO₂, less this stack's.", "check_against_measurements": "This method missed its check: for six elements, differences between mean shifts were 0.32 V off, where 0.25 was allowed and predicting no change gives 0.44. That supports a large change's direction, and not its size. The other quantities are unchecked. No measured shift was compared for Ca. No measured shift was compared for Po.", "limits": "There is no silicon channel, gate metal or fixed charge, and the layer was put at the interface by hand. The potentials have no explicit long-range electrostatics. PET-MAD's energies favour large dipoles more than r²SCAN's do, so it probably exaggerates differences between layers. The slab's free faces can set its gap. The melt's height is fixed by an assumed volume for each oxide, which the added thickness mostly repeats.", "note": "This is one small glass. Its step scatters from glass to glass by 0.6 to 1.2 V, depending on the layer, so only the mean of many is a prediction. A state's shares are as the DFT code divides it among the atoms, and another division would give other shares.", "zero_of_the_shifts": "The blank only adds HfO₂ to HfO₂, which should shift nothing, yet its vacuum step lies 0.26 ± 0.05 V from that of the stack with no layer, for an unknown cause. So the zero of these shifts is unsure by about that much, and those from the blank were mostly more negative than the measured ones.", "threshold_shift_of_all_cells_V": {"mean": -0.968, "standard_error": 0.074, "cells": 127, "mean_from_the_stack_with_no_layer": -0.707}, "r2SCAN": {"vacuum_step_hafnia_less_silica_eV": 0.077, "slab_gap_eV": 3.185, "highest_filled_state_shares": {"Si": 0.0, "O": 0.95, "Hf": 0.05, "Ca": 0.0, "Po": 0.0}, "lowest_empty_state_shares": {"Si": 0.04, "O": 0.47, "Hf": 0.01, "Ca": 0.01, "Po": 0.48}, "threshold_shift_V": -1.039, "largest_force_left_eV_per_angstrom": 0.272, "dopants": {"Ca": {"effective_coordination_number": 5.06, "oxygen_bond_angstrom": 2.348, "share_of_its_oxygens_on_Si": 0.63, "share_of_its_oxygens_on_Hf": 0.63}, "Po": {"effective_coordination_number": 3.9, "oxygen_bond_angstrom": 2.079, "share_of_its_oxygens_on_Si": 0.36, "share_of_its_oxygens_on_Hf": 0.43}}, "Si_O_Si_bridges": 41, "oxygens_on_one_Si": 14, "O_O_bonds": 0}, "structure_from_the_learned_potentials": {"cell_angstrom": [10.5, 10.5, 29.0], "elements": "Si O Si O O Si Si O Si O O O O Si O Si O O O O Si O Si O O Si Si Si O O O O Si O O Si O O O Si O O O Si O Si O O O O O O O Si Si O O O O O O O Si Si Si O Si O O Si O O Hf Hf Hf Hf Hf O O O Hf Hf O Hf Hf O O O O O O Hf O O O O O O Hf Hf O Hf O O O O O O Hf O O O Hf O Hf O Hf Hf O O O O O Hf O Hf O O O O O Hf Hf O Hf Hf O O O O O O O O O O O O O Ca Po Po O O O Ca Po O O O Ca Ca Po O", "tags": "11110010100100000000010111100001010100101010001010110011000111111111001122212222211122112112121211111212111212122212112122121212122112212111212211111111111111111111", "positions_angstrom": [[7.896, 5.155, 8.76], [6.664, 1.837, 14.93], [3.054, 0.94, 10.752], [0.144, 9.984, 14.252], [0.617, 8.298, 5.696], [5.634, 7.336, 8.376], [2.388, 4.055, 14.757], [6.863, 6.361, 8.826], [1.16, 7.414, 11.204], [8.092, 10.269, 7.772], [0.619, 5.64, 5.832], [5.062, 7.905, 9.79], [3.835, 1.949, 5.206], [0.667, 4.243, 6.662], [4.625, 6.351, 7.55], [8.202, 0.136, 6.178], [4.425, 3.103, 7.447], [7.179, 9.641, 5.366], [0.771, 4.534, 8.26], [8.822, 2.155, 8.406], [4.677, 1.736, 8.286], [6.705, 2.634, 18.11], [8.435, 2.931, 7.04], [2.798, 8.892, 9.031], [6.597, 8.055, 20.096], [0.284, 5.708, 13.495], [8.191, 1.446, 14.572], [1.352, 7.004, 6.292], [7.817, 1.752, 6.055], [5.42, 7.312, 5.204], [9.778, 3.491, 6.34], [0.537, 8.68, 10.352], [3.579, 0.453, 5.849], [8.081, 0.558, 10.365], [2.006, 3.444, 6.229], [3.71, 8.613, 10.344], [9.753, 10.49, 5.697], [1.272, 7.04, 7.925], [5.479, 7.68, 12.586], [5.799, 8.831, 5.77], [3.94, 10.055, 11.018], [2.869, 7.014, 5.743], [3.889, 1.842, 9.695], [7.788, 0.97, 8.821], [6.238, 1.427, 8.61], [0.658, 9.84, 6.194], [10.115, 6.008, 14.951], [2.009, 0.063, 5.639], [9.278, 6.012, 8.535], [0.725, 9.852, 7.803], [6.401, 2.198, 11.751], [0.533, 7.119, 12.65], [3.978, 0.544, 7.427], [3.627, 3.347, 6.051], [9.243, 9.292, 14.628], [1.613, 0.509, 10.047], [5.976, 8.555, 7.364], [4.214, 4.76, 5.452], [7.401, 4.099, 7.562], [9.569, 2.938, 17.711], [1.493, 2.754, 14.431], [7.976, 4.294, 10.125], [10.231, 6.994, 16.249], [0.378, 5.98, 8.802], [7.342, 0.929, 11.797], [1.844, 5.322, 13.873], [1.356, 9.613, 9.252], [8.591, 8.532, 13.36], [4.566, 9.791, 5.288], [4.319, 6.324, 5.948], [10.058, 4.505, 12.712], [0.836, 6.097, 10.327], [6.903, 4.438, 22.264], [9.491, 2.685, 23.362], [4.24, 9.687, 23.355], [5.237, 7.114, 16.524], [9.493, 9.684, 23.36], [8.344, 0.938, 23.788], [5.494, 6.186, 21.779], [2.772, 6.187, 21.975], [1.657, 4.438, 22.266], [5.296, 6.28, 19.629], [1.471, 6.012, 18.315], [10.437, 2.538, 19.663], [9.49, 6.184, 23.362], [5.534, 4.44, 23.739], [1.488, 7.804, 20.146], [1.392, 4.386, 20.176], [0.284, 7.94, 23.728], [3.639, 8.242, 16.452], [1.435, 2.672, 18.32], [1.657, 7.938, 22.259], [3.93, 2.713, 18.148], [8.342, 4.438, 23.79], [6.596, 0.886, 20.148], [0.283, 4.433, 23.736], [6.67, 4.478, 20.001], [4.178, 8.083, 19.353], [2.525, 7.718, 18.103], [5.776, 0.146, 16.049], [2.735, 1.623, 12.144], [6.906, 7.933, 22.26], [3.933, 3.968, 14.324], [2.77, 2.69, 21.979], [1.751, 0.97, 16.528], [9.483, 2.224, 15.082], [9.538, 6.326, 17.57], [0.245, 2.68, 21.78], [5.355, 2.623, 19.639], [8.024, 6.184, 21.968], [6.485, 6.373, 17.972], [5.491, 2.696, 21.779], [6.907, 0.938, 22.261], [2.77, 9.688, 21.967], [2.768, 1.019, 18.433], [5.533, 0.939, 23.727], [0.612, 2.534, 16.336], [5.322, 9.835, 19.719], [8.344, 7.93, 23.788], [9.347, 4.439, 19.75], [8.019, 2.689, 21.974], [3.093, 7.941, 23.786], [1.458, 0.995, 20.16], [4.24, 2.689, 23.365], [5.577, 6.109, 14.891], [1.654, 0.937, 22.261], [9.58, 0.733, 19.372], [3.093, 0.936, 23.786], [4.78, 0.133, 17.792], [0.242, 9.689, 21.775], [5.534, 7.938, 23.732], [0.262, 9.685, 19.724], [0.033, 6.239, 19.654], [3.093, 4.441, 23.796], [4.242, 6.188, 23.364], [2.723, 4.382, 18.538], [5.493, 9.683, 21.772], [1.151, 7.719, 16.429], [8.007, 6.248, 12.324], [4.181, 4.518, 19.93], [0.249, 6.183, 21.782], [4.047, 0.899, 20.06], [0.284, 0.933, 23.734], [8.016, 9.685, 21.978], [2.795, 7.646, 11.323], [3.962, 6.022, 17.859], [8.545, 1.321, 12.912], [5.684, 4.607, 12.25], [6.589, 10.127, 12.357], [0.503, 1.506, 12.956], [7.281, 8.165, 11.858], [7.941, 4.244, 18.163], [8.148, 10.415, 15.179], [6.367, 8.773, 16.526], [1.813, 9.64, 18.358], [4.725, 1.989, 13.371], [4.509, 5.881, 13.207], [9.221, 8.268, 15.914], [2.022, 4.162, 16.35], [9.565, 8.073, 19.55], [2.207, 9.625, 15.34], [7.976, 8.074, 18.052], [7.824, 4.275, 12.163], [4.342, 0.177, 14.847]]}, "structure_after_r2SCAN": {"cell_angstrom": [10.5, 10.5, 29.0], "elements": "Si O Si O O Si Si O Si O O O O Si O Si O O O O Si O Si O O Si Si Si O O O O Si O O Si O O O Si O O O Si O Si O O O O O O O Si Si O O O O O O O Si Si Si O Si O O Si O O Hf Hf Hf Hf Hf O O O Hf Hf O Hf Hf O O O O O O Hf O O O O O O Hf Hf O Hf O O O O O O Hf O O O Hf O Hf O Hf Hf O O O O O Hf O Hf O O O O O Hf Hf O Hf Hf O O O O O O O O O O O O O Ca Po Po O O O Ca Po O O O Ca Ca Po O", "tags": "11110010100100000000010111100001010100101010001010110011000111111111001122212222211122112112121211111212111212122212112122121212122112212111212211111111111111111111", "positions_angstrom": [[7.922, 5.183, 8.732], [6.848, 2.106, 14.862], [3.093, 0.954, 10.745], [0.276, 10.183, 14.122], [0.617, 8.298, 5.696], [5.634, 7.336, 8.376], [2.563, 4.251, 14.601], [6.863, 6.361, 8.826], [1.148, 7.476, 11.158], [8.092, 10.269, 7.772], [0.619, 5.64, 5.832], [5.073, 7.917, 9.783], [3.835, 1.949, 5.206], [0.667, 4.243, 6.662], [4.625, 6.351, 7.55], [8.202, 0.136, 6.178], [4.425, 3.103, 7.447], [7.179, 9.641, 5.366], [0.771, 4.534, 8.26], [8.822, 2.155, 8.406], [4.677, 1.736, 8.286], [7.008, 2.9, 18.011], [8.435, 2.931, 7.04], [2.817, 8.929, 8.983], [6.914, 8.283, 19.985], [0.355, 5.888, 13.474], [8.376, 1.72, 14.519], [1.352, 7.004, 6.292], [7.817, 1.752, 6.055], [5.42, 7.312, 5.204], [9.778, 3.491, 6.34], [0.548, 8.744, 10.311], [3.579, 0.453, 5.849], [8.054, 0.646, 10.388], [2.006, 3.444, 6.229], [3.715, 8.628, 10.296], [9.753, 10.49, 5.697], [1.272, 7.04, 7.925], [5.576, 8.028, 12.684], [5.799, 8.831, 5.77], [3.966, 10.061, 10.98], [2.869, 7.014, 5.743], [3.927, 1.868, 9.704], [7.788, 0.97, 8.821], [6.238, 1.427, 8.61], [0.658, 9.84, 6.194], [10.264, 6.217, 14.948], [2.009, 0.063, 5.639], [9.282, 6.044, 8.418], [0.725, 9.852, 7.803], [6.528, 2.557, 11.69], [0.546, 7.293, 12.624], [3.978, 0.544, 7.427], [3.627, 3.347, 6.051], [9.385, 9.519, 14.574], [1.662, 0.557, 10.01], [5.976, 8.555, 7.364], [4.214, 4.76, 5.452], [7.401, 4.099, 7.562], [9.856, 3.165, 17.622], [1.692, 2.934, 14.312], [8.124, 4.353, 10.104], [10.466, 7.25, 16.201], [0.359, 5.988, 8.783], [7.411, 1.25, 11.804], [1.931, 5.481, 13.722], [1.385, 9.658, 9.234], [8.596, 8.72, 13.398], [4.566, 9.791, 5.288], [4.319, 6.324, 5.948], [10.018, 4.746, 12.727], [0.772, 6.147, 10.317], [7.246, 4.681, 22.152], [9.833, 2.927, 23.25], [4.582, 9.93, 23.243], [5.548, 7.301, 16.405], [9.835, 9.927, 23.248], [8.686, 1.181, 23.676], [5.836, 6.428, 21.667], [3.115, 6.43, 21.863], [1.999, 4.68, 22.154], [5.624, 6.512, 19.528], [1.782, 6.242, 18.186], [10.754, 2.78, 19.565], [9.832, 6.426, 23.25], [5.877, 4.683, 23.627], [1.83, 8.042, 20.015], [1.728, 4.629, 20.06], [0.626, 8.182, 23.616], [3.916, 8.368, 16.25], [1.744, 2.919, 18.202], [1.999, 8.181, 22.146], [4.236, 2.943, 18.039], [8.685, 4.68, 23.678], [6.918, 1.113, 20.015], [0.626, 4.676, 23.624], [7.011, 4.741, 19.899], [4.517, 8.31, 19.182], [2.841, 7.936, 17.973], [6.026, 0.353, 15.95], [2.81, 1.628, 12.14], [7.248, 8.175, 22.148], [4.095, 4.182, 14.105], [3.112, 2.932, 21.866], [1.994, 1.193, 16.427], [9.702, 2.454, 14.998], [9.814, 6.591, 17.535], [0.588, 2.922, 21.668], [5.672, 2.857, 19.528], [8.367, 6.426, 21.856], [6.812, 6.589, 17.859], [5.833, 2.938, 21.667], [7.249, 1.18, 22.148], [3.112, 9.931, 21.855], [3.07, 1.255, 18.324], [5.875, 1.182, 23.615], [0.868, 2.755, 16.264], [5.631, 10.079, 19.628], [8.686, 8.173, 23.676], [9.672, 4.688, 19.642], [8.361, 2.932, 21.862], [3.436, 8.184, 23.673], [1.793, 1.234, 20.038], [4.583, 2.932, 23.253], [5.904, 6.228, 14.776], [1.996, 1.18, 22.149], [9.917, 0.971, 19.262], [3.436, 1.179, 23.674], [5.058, 0.35, 17.679], [0.584, 9.931, 21.663], [5.876, 8.181, 23.619], [0.6, 9.924, 19.612], [0.362, 6.478, 19.558], [3.435, 4.684, 23.684], [4.584, 6.431, 23.252], [3.046, 4.615, 18.435], [5.835, 9.926, 21.66], [1.394, 7.958, 16.313], [8.095, 6.622, 11.794], [4.509, 4.75, 19.815], [0.591, 6.426, 21.669], [4.364, 1.136, 19.942], [0.626, 1.175, 23.622], [8.358, 9.928, 21.866], [2.794, 7.657, 11.248], [4.285, 6.237, 17.744], [8.674, 1.611, 12.844], [5.719, 5.12, 11.948], [6.607, 10.539, 12.486], [0.586, 1.702, 12.92], [7.3, 8.558, 11.875], [8.25, 4.488, 18.078], [8.34, 10.687, 15.132], [6.638, 8.982, 16.412], [2.151, 9.862, 18.22], [4.834, 2.087, 13.312], [4.656, 6.178, 13.216], [9.448, 8.522, 15.868], [2.28, 4.385, 16.2], [9.897, 8.327, 19.469], [2.424, 9.84, 15.26], [8.25, 8.333, 18.02], [7.823, 4.681, 12.096], [4.541, 0.385, 14.805]]}, "run_times": ["melt and quench of 2 cells with the learned potential PET-MAD, 64 runs (164 atoms): 1,978 to 8,835 s each on 4 vCPUs (AMD EPYC, Intel Xeon).", "r²SCAN relaxation, 127 runs (164 atoms): 495 to 2,556 s each on 16 vCPUs (AMD EPYC, Intel Xeon).", "HSE06 single point, 4 runs (164 atoms): 1,406 to 2,789 s each on 16 vCPUs (Intel Xeon)."]}